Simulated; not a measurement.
{"formula": "AgAlO2", "space_group": "Pna2_1", "property": "point defect", "of": {"defect": "Ti on Al's site"}, "method": {"name": "r²SCAN supercell at one k-point, searched from several starting structures in PBEsol, relaxed in VASP, given its energies by single points in our DFT code, corrected for its size, and set against HSE06's band edges", "program": "VASP 6.6.1 for the supercells' structures, with our DFT code for their energies, our DFT code for the band edges and the permittivity, and pydefect 0.10.1 for the correction", "known_error": "Twenty donors' levels were 0.15 eV from measured ones on average, but the seven deeper than 0.1 eV were 0.4 off and the worst 1.4; formation energies were 0.5 eV off for Schottky and Frenkel pairs, nearly all in halides, and a like calculation of neutral oxygen vacancies was 0.8 eV off. All those tests but the oxygen vacancies' had VASP's energies for the supercells, and not our DFT code's. The cells weren't relaxed again in our DFT code, which would usually change the energies only slightly."}, "notes": ["Charges from +1 to −1 were calculated, in a supercell of 64 atoms whose images lie 10.3 Å apart. There, at one mean-value k-point, away from Γ, VASP relaxed eight defect structures with PBEsol, and then, with r²SCAN, the best at each charge that the defect held. A relaxation stops, often at its first step in the second functional, once it is predicted to gain under 4 meV more in the first or 8 meV in the second, and that gain is counted. One that runs out of steps may have up to 50 meV left. The size correction (after Kumagai and Oba) uses a static permittivity of 7.6 to 9.8 by axis.", "Only the nearest neighbours are listed, so longer bonds may be left out.", "The remaining notes are on the crystal's structure and ground state.", "A real form can lie above another if it is made at high pressure or temperature. DFT can also misrank two forms, as r²SCAN puts rutile above anatase, and hcp Co above bcc.", "r²SCAN puts Cu's and Ag's filled d levels too high, so such a compound's gap is typically 0.8 to 1.5 eV too narrow, and can close."], "caution": "Some of these results are doubtful; see the notes after them.", "structure": {"cell": {"a": 5.395, "b": 6.97, "c": 5.417}, "sites": [["Ag", "4a", 0.053, 0.135, 0], ["Al", "4a", 0.0643, 0.6245, -0.0002], ["O", "4a", 0.0313, 0.5682, 0.3145], ["O", "4a", 0.1217, 0.1735, 0.4355]], "relaxed_in": "r²SCAN", "starting_structure": "a measured one from the Crystallography Open Database"}, "values": {"host_band_gap_eV": 2.39, "stable_charges": [1, 0], "further_charges_may_be_stable": true, "transition_levels": [{"charges": "+1/0", "above_valence_band_eV": 2.32, "below_conduction_band_eV": 0.07, "kind": "shallow donor"}], "formation_energy_with_fermi_level_at_valence_band_top_eV": {"+1": -0.96, "0": 1.36}, "formation_energy_with_fermi_level_in_mid_gap_eV": 0.24, "growth_for_these_energies": {"chemical_potentials_from_elements_at_0_K_eV": {"Ti": -9.37, "Al": -7.81}, "in_equilibrium_with": ["the phases into which the crystal would decompose, in its place", "solid Al₂O₃ from the Materials Project", "solid Ag₃O from the Materials Project", "solid TiO₂ from the Materials Project"]}}, "ground_state": {"method": "r²SCAN", "program": "our DFT code", "energy_above_hull_meV_per_atom": 83, "magnetic_order": "none"}, "notes_on_the_results": {"notes": ["Aligned by the mean electrostatic potential, HSE06's valence-band top lies 0.87 eV below r²SCAN's, and its conduction-band bottom 0.27 eV above r²SCAN's, whose gap is 1.25 eV with the supercell's settings. Unless it is said below, a deep level stays put while those edges move, so its depth changes by that edge's shift.", "The formation energies and levels are from single points in our DFT code with r²SCAN, at the same k-point, on the structures that VASP relaxed: the perfect cell's and the defect's at a charge of +1. The elements' energies are our DFT code's too, as the chemical potentials are. The structures, the spins, the orbitals that decide which states count and the band masses are VASP's. So are r²SCAN's own gap and band edges above.", "The level (+1/0) is shallow: no deeper state of its electron was found by a search that began in PBEsol, and a hydrogen-like model with a calculated band mass of 0.39 free-electron masses binds it by roughly 0.069 eV.", "At a charge of +1, it has 4 O at 1.83 Å, where Al had 4 O at 1.76 Å.", "By these energies the crystal can't form from O₂ at 1000 K and 1 bar (−1.10 eV for O), so, of the growths that its competing phases allow, the one that needs the least of that gas is taken, whether or not it is the best. These energies put the crystal 24 meV per atom above its competing phases of other formulas, which is within the functional's error, so it is taken as level with them, which narrows the chemical potentials' range or fixes them.", "Where Ti has a partly filled d or f shell, its levels are less sure, since r²SCAN misplaces such a shell. At a charge of −1 the extra electrons spread widely from each of the search's usual starting structures that settled in PBEsol, whose conduction band lies too low. So four distorted starting structures were relaxed again at a k-point where that band lies 1.06 eV higher. None gave a settled structure with those electrons localised in the gap. A DX centre isn't ruled out.", "With the Fermi level less than 0.96 eV above the valence-band top its energy is below zero, so it would form until it had pushed the Fermi level back.", "The remaining notes are on the crystal's structure and ground state.", "The crystal lies 83 meV per atom above another structure of this formula, a measured one (COD 1509232) in space group P6_3/mmc."]}, "run_times": {"this_property": ["Our DFT code, r²SCAN single point, 3 runs: from 9 s (16 atoms, 54 k-points) to 41 s (64 atoms, 1 k-point) on 4 vCPUs, summing to 69 s.", "Our DFT code, HSE06 single point (16 atoms, 90 k-points): 58 s on 16 vCPUs (AMD EPYC).", "Our DFT code, r²SCAN single point with band energies (16 atoms, 108 k-points, bands at 4 k-points): 19 s on 4 vCPUs (AMD EPYC).", "Our DFT code, r²SCAN DFPT Γ-point phonons, permittivity and Born charges with their ground state (16 atoms, 96 k-points, further k-points of its own for the field's response): 84 s on 16 vCPUs (AMD EPYC).", "pydefect, finite-size charge corrections, 7 runs: 2 to 3 s each on 4 vCPUs (AMD EPYC), summing to 15 s.", "Its runs, timed or not, include those on the perfect crystal, and any on an element, but not those behind its hull of competing phases."]}}